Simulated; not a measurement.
{"formula": "SrZnOSe", "space_group": "Cmc2_1", "property": "Bader charges", "method": {"name": "r²SCAN, with Bader's analysis of the density", "program": "our DFT code", "known_error": "In our tests on over 100 crystals, our DFT code's and VASP's mean charges of an element differed by 0.01 e in the median, and by about 0.3 e at most, in perchlorates, where our DFT code's match a calculation with all the electrons."}, "notes": ["A Bader charge is not an oxidation state: in a salt it's usually smaller, and in an alloy it also counts how the atoms share the space.", "Our own script averages the atoms' charges, and gives any maximum of the density on a bond between two like atoms of a non-metal or metalloid to those atoms.", "The remaining notes are on the crystal's structure and ground state.", "The gap in r²SCAN is typically 20 to 30% too narrow, by our tests."], "caution": "The crystal's structure or ground state is in some doubt; see the notes after the results.", "values": {"mean_charges_e": {"Sr": 1.56, "Zn": 1.05, "O": -1.37, "Se": -1.24}, "mean_basin_volumes_Å3": {"Sr": 18.7, "Zn": 13.2, "O": 16.3, "Se": 35.9}}, "structure": {"cell": {"a": 4.055, "b": 13.526, "c": 6.13}, "sites": [["Sr", "4a", 0, 0.1484, 0], ["Zn", "4a", 0, 0.4393, 0.0967], ["O", "4a", 0, 0.4432, 0.4184], ["Se", "4a", 0, 0.1629, 0.4999]], "relaxed_in": "r²SCAN", "starting_structure": "a calculated one from the Open Quantum Materials Database"}, "ground_state": {"method": "r²SCAN", "program": "our DFT code", "energy_above_hull_meV_per_atom": 21, "magnetic_order": "none"}, "notes_on_the_results": {"notes": ["The remaining notes are on the crystal's structure and ground state.", "Another structure of this formula, one from OQMD in space group P6_3mc, lies 21 meV per atom below the crystal."]}, "run_times": {"this_property": ["Our DFT code, r²SCAN single point with Bader charges (8 atoms, 216 k-points): 14 s on 4 vCPUs (AMD EPYC)."]}}